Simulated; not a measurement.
{"molecule": "In(SiCl3)Cl2", "what": "The cross section and rate for the ionisation of dichloro(trichlorosilyl)indium by electrons, with its polarisability, in the gas", "formula": "Cl5InSi", "ligands": {"SiCl3": "trichlorosilyl"}, "about": "Each species is calculated as one molecule in vacuum, in its lowest form found. Molecules are chosen to fill series, and some have never been made.", "series": ["The ions of M(SiCl3)Cl2, in the gas", "The ions of InCl2X, in the gas"], "method": {"structure": "The lowest form found of the neutral, a singlet, from starts that the learned potential OrbMol-v2 proposed. It was relaxed in ωB97X-D3(BJ), in PySCF.", "cross_section": "The binary-encounter-Bethe (BEB) model of Kim and Rudd (Phys. Rev. A 50, 3954), a formula with no fitted constant, on the binding and kinetic energies of Hartree–Fock orbitals from PySCF 2.15.1. Those are in def2-TZVP. The level with the largest share (95%) of the orbital that ωB97X-D3(BJ)'s ion lacks is moved to ωB97M-V's vertical ionisation energy, as is any that lies above that, and the others keep Hartree–Fock's energies, which are often too deep. The rates depend strongly on those levels, so they're rougher than the peak. It's the total over all the ions that a collision gives, but leaves out excitation followed by autoionisation. Orbitals of like energies are listed together. Atoms beyond Ne have that basis uncontracted, and SBKJC core potentials, after Huo and Kim (Chem. Phys. Lett. 319, 576). Ionisation from those cores is left out.", "on_G₀W₀'s_levels": "The same sum, on ωB97X-D3(BJ)'s orbitals in that basis, with their binding energies from PySCF's G₀W₀ (density-fitted, by analytic continuation), and with no level moved. Each estimates a band of the photoelectron spectrum, without spin–orbit coupling, though beyond about 20 eV a real band often breaks up into satellites. Levels that DFT puts deeper than 40 eV only keep DFT's energies, and are marked so. A level's make-up is Löwdin's, in the free atoms' orbitals.", "dipole_and_polarisability": "ωB97M-V without its VV10 term, in PySCF, with all electrons in x2c-TZVPPall and diffuse functions. The polarisability is the electronic part alone, from the dipole in small static fields."}, "checks_against_measurements": ["On 13 measured peak cross sections of main-group molecules (etchants, CO2 and halides of Si, Ga, Ge and Sn), BEB on Hartree–Fock's levels is off by a mean of 1.54 Å² (20.6%), and it misses the limits that were set beforehand (20% in values, 50% in their differences, and 85% of those with the right sign). Its mean signed error is -9.8%, and its largest is 3.71 Å². Its differences between related molecules are 38% off, and 10 of the 11 that are clearly not zero have the right sign. On those 13, BEB on G₀W₀'s levels is off by 22.7%, and misses the limits too. On 7 more (alcohols, oxides of nitrogen and C2H2), which are too few to judge, the two are off by 12.5% and 20.6%, or 16.1% and 19.5% with a rough value for SiMe4.", "The rates, and the cross sections away from the peak, aren't checked.", "On 240 measured photoelectron bands up to 20 eV, of 50 small closed-shell molecules with no metal (matched in order), G₀W₀ is off by a mean of 0.24 eV (1.6%) and at most 1.0 eV, which passes the limit of 3% that was set beforehand. On 58 measured first bands of closed shells, many with heavy atoms, G₀W₀ is off by a mean of 0.15 eV (1.3%) and at most 0.5 eV, which passes the limit of 3% that was set beforehand. Radicals' aren't checked.", "On 16 measured polarisabilities (of hydrides, halides, three metallocenes and OsO4), ωB97M-V is off by a mean of 0.31 Å³ (3.6%), which passes the limit of 6% that was set beforehand, as do its trends. It had no case like this one, so this counts as unchecked."], "vertical_ionisation_energy_eV": {"ωB97M-V": 10.4, "PBE0-D3(BJ)": 10.11, "r²SCAN-D4": 9.87, "B2GP-PLYP-D3(BJ)": 10.31, "CCSD(T)": 10.47}, "Hartree–Fock_orbitals_[binding_eV,kinetic_eV,electrons]": [[11.1, 25.6, 2, "moved to the ionisation energy"], [12.4, 24.2, 4], [12.9, 22.3, 4], [13.2, 25.2, 4], [13.6, 24.0, 4], [14.2, 22.6, 4], [14.9, 21.7, 2], [16.2, 21.6, 4], [16.3, 18.9, 2], [19.8, 17.1, 2], [28.4, 53.4, 4], [29.9, 121.5, 6], [30.6, 21.3, 2], [30.6, 27.0, 2], [30.7, 74.2, 4], [31.8, 12.9, 2], [99.3, 89.6, 6], [146.6, 59.7, 2]], "BEB_cross_section_Å²": {"12 eV": 0.221, "15 eV": 2.04, "20 eV": 7.0, "30 eV": 13.7, "50 eV": 19.2, "70 eV": 20.4, "100 eV": 19.7, "200 eV": 15.6, "500 eV": 9.16, "1000 eV": 5.56}, "its_peak": {"eV": 73, "Å²": 20.4}, "BEB_rate_coefficient_for_Maxwellian_electrons_m³_per_s": {"kT = 2 eV": {"value": 2.9e-16, "with_the_methods'_highest_and_lowest_ionisation_energies": [2.8e-16, 3.3e-16]}, "kT = 3 eV": {"value": 3e-15, "with_the_methods'_highest_and_lowest_ionisation_energies": [3e-15, 3.2e-15]}, "kT = 5 eV": {"value": 2.3e-14, "with_the_methods'_highest_and_lowest_ionisation_energies": [2.3e-14, 2.4e-14]}, "kT = 10 eV": {"value": 1.3e-13, "with_the_methods'_highest_and_lowest_ionisation_energies": [1.3e-13, 1.4e-13]}}, "on_G₀W₀'s_levels": {"G₀W₀_levels_[binding_eV,kinetic_eV,electrons,make-up]": [[10.6, 26.7, 2, "68% Cl 3p"], [11.6, 24.6, 4, "99% Cl 3p"], [12.1, 22.5, 4, "90% Cl 3p"], [12.4, 25.6, 4, "98% Cl 3p"], [12.8, 24.2, 4, "94% Cl 3p"], [13.4, 22.8, 4, "98% Cl 3p"], [14.0, 21.5, 2, "78% Cl 3p"], [15.2, 20.9, 6, "68% Cl 3p"], [18.3, 17.3, 2, "46% Cl 3p, 27% Si 3s"], [23.9, 65.3, 2, "50% Cl 3s, 43% In 4d"], [24.5, 68.9, 2, "47% In 4d, 45% Cl 3s"], [25.9, 15.6, 4, "84% Cl 3s"], [26.0, 119.9, 6, "99% In 4d"], [26.2, 67.8, 4, "54% In 4d, 40% Cl 3s"], [27.0, 12.5, 2, "72% Cl 3s"], [86.9, 89.9, 6, "100% In 4p", "DFT's"], [130.0, 60.5, 2, "99% In 4s", "DFT's"]], "BEB_cross_section_Å²": {"12 eV": 0.264, "15 eV": 3.05, "20 eV": 8.73, "30 eV": 16.1, "50 eV": 22.1, "70 eV": 23.1, "100 eV": 22.2, "200 eV": 17.3, "500 eV": 10.1, "1000 eV": 6.11}, "its_peak": {"eV": 70, "Å²": 23.1}, "BEB_rate_coefficient_for_Maxwellian_electrons_m³_per_s": {"kT = 2 eV": 4e-16, "kT = 3 eV": 4e-15, "kT = 5 eV": 2.9e-14, "kT = 10 eV": 1.6e-13}, "agreement": "Its first level, at 10.59 eV, is 2% above ωB97M-V's vertical ionisation energy. Its peak is 13% above that on Hartree–Fock's levels, and its rate at kT = 3 eV is 33% above theirs."}, "in_ωB97M-V": {"dipole_moment_D": 2.15, "mean_polarisability_Å³": 19.7}, "atoms_in_ωB97X-D3(BJ)_Å": "In 0.000 0.000 0.000; Cl 2.010 0.668 -3.041; Si 0.989 -0.849 -2.151; Cl 2.266 -2.385 -1.789; Cl -0.478 -1.485 -3.400; Cl -2.117 0.899 0.162; Cl 1.117 -0.014 2.016", "run_times": ["ωB97X-D3(BJ) relaxations of a neutral species, with its vibrations, and its single points in four functionals and with spin–orbit coupling, and its ions at that structure, its Hartree–Fock orbitals and its dipole in small fields, in PySCF (7 atoms): 884 s on 8 vCPUs (AMD EPYC).", "ωB97X-D3(BJ) single points of a neutral and its cation, with the neutral's Hartree–Fock orbitals and G0W0 levels, in PySCF (7 atoms): 187 s on 8 vCPUs (AMD EPYC)."]}